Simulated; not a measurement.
{"step": "Ge• + H₂ → Ge–H + H", "site": "a dangling bond on Ge, backed by two O and one Ge", "place": "1.1 Å into the amorphous GeO₂ from interface 1, Ge(001) under GeO₂", "stack": "GeO₂ on Ge(001) (model 2)", "series": ["a molecule that passivates one dangling bond and frees an H atom (at H100, a dangling bond on Ge, backed by two O and one Ge) in a stack of GeO₂ on Ge(001) (model 2), by the molecule", "the step X• + H₂ → X–H + H (X is the site's own atom), at the dangling bonds in a stack of GeO₂ on Ge(001) (model 2)"], "model": "The clean cell has 192 atoms and is 11.4 × 11.4 Å in the plane. It repeats 18 Å of Ge and 10 Å of amorphous GeO₂, with no vacuum. In the plane the Ge has r²SCAN's lattice constant (a = 5.677 Å). The film is one small, fully bonded network of about 3.7 g/cm³, which stands in for the glass. The channel's atoms with one, two and three bonds to O number 3, 6 and 1 at interface 1, and 3, 3 and 4 at interface 2. The cell is one of 48 networks that were annealed by switching bonds under a model of springs, with four H atoms on chosen sorts of site. The learned potential PET-MAD relaxed the lowest, and r²SCAN chose among eight for a low energy, a clean gap, a small field in the channel and a usual density. The cell was aged until 47 anneals and pushes with PET-MAD proposed nothing that r²SCAN put 0.01 eV lower. r²SCAN then relaxed its atoms and its period. A real interface has many local structures, and this is only one.", "method": "Plane-wave PAW DFT in our DFT code, with waves that fade out about a cutoff of 510 eV and end at 561, the one k-point (¼, ¼, ¼) and 0.01 eV of Gaussian smearing. A model of springs sketched routes for this step, with its possible partners and the sides from which they meet. A learned potential followed those, and proposed 3 routes. The meta-GGA r²SCAN took a single point at each one's top, and relaxed the ends of each, with all atoms free in a fixed lattice. It ran a climbing-image nudged elastic band of five inner images on 1 of them. The screened hybrid HSE06 then relaxed that route's ends and band again. The values in the double range-separated hybrid HISS and the long-range corrected hybrid LC-ωPBE are single points on HSE06's structures. The values in r²SCAN+rVV10 and the GGA RPBE are single points on r²SCAN's structures. The periodic images of each stage's fitted dipole are removed by this study's own model of layered dielectrics. Every functional's start, top and end were solved with a search for lower electronic states. This is one step at one site of one model, and another mechanism can be lower. The energies have no vibrations, tunnelling or temperature.", "known_errors": "Against 10 measured activation energies of H₂'s reaction with dangling bonds and of the H's loss, with zero-point terms, HSE06 was 0.35 eV off on average (16% of their size). That missed our marks, but beat predicting no change between like cases. The others' mean misses were: HISS 0.36 eV (17%), r²SCAN 0.39 eV (18%). At the Si and Ge of a channel, its barriers counted from H₂ in the gas were on average 0.33 eV too low (21%), and its energies to free an H atom 0.48 eV too high (18%). Some of the measured barriers count from H₂ dissolved in the oxide, which could move that first error by 0.1 eV (6%) either way. Those are all in Si, SiGe, SiC or SiO₂, and no other material's, passivant's or step's energy was checked. In 162 cases drawn at random, a wider search from another seed found a top over 0.1 eV lower in r²SCAN for 11, by up to 1.05 eV (65% of its barrier). In 124 cases, VASP's r²SCAN barrier on the same structures differed by 0.01 eV on average (0.9%). A site alone was relaxed once from the clean stack's structure, with no search for lower forms. ", "notes": ["In r²SCAN another route's end, with the products placed otherwise, lies 0.55 eV under this one's, so the barrier from there is that much higher."], "conventions": "The reaction energy is the end's less the start's. Each is this route's own local minimum, with the reactants or the products side by side, and their lowest form can lie well under it. Atoms keep their numbers in the clean stack, but for added ones and the site's own H, which follow those, and z runs across the layers. Each near atom is given in one periodic image, so a bond may cross the cell's edge. An IAO charge is an atom's charge in our DFT code's intrinsic atomic orbitals.", "bonds_in_HSE06": {"broken": ["H193–H194"], "formed": ["Ge99–H193"]}, "barrier_eV": {"HSE06": 1.27, "HISS": 1.14, "LC-ωPBE": 1.08, "r²SCAN": 1.33, "r²SCAN+rVV10": 1.32, "RPBE": 1.56}, "reverse_barrier_eV": {"HSE06": 0.03, "HISS": 0.02, "LC-ωPBE": 0.05, "r²SCAN": 0.04, "r²SCAN+rVV10": 0.04, "RPBE": 0.04}, "reaction_energy_eV": {"HSE06": 1.24, "HISS": 1.12, "LC-ωPBE": 1.04, "r²SCAN": 1.29, "r²SCAN+rVV10": 1.28, "RPBE": 1.51}, "eV over the neutral dangling bond alone and H₂ in the gas": {"start": {"HSE06": 0.15, "HISS": 0.11, "LC-ωPBE": 0.12, "r²SCAN": 0.06, "r²SCAN+rVV10": -0.05, "RPBE": 0.37}, "top": {"HSE06": 1.41, "HISS": 1.25, "LC-ωPBE": 1.2, "r²SCAN": 1.39, "r²SCAN+rVV10": 1.27, "RPBE": 1.93}, "end": {"HSE06": 1.38, "HISS": 1.23, "LC-ωPBE": 1.15, "r²SCAN": 1.35, "r²SCAN+rVV10": 1.23, "RPBE": 1.89}}, "eV over the neutral passivated site alone and a free H atom": {"start": {"HSE06": -1.15, "HISS": -1.05, "LC-ωPBE": -0.97, "r²SCAN": -1.38, "r²SCAN+rVV10": -1.45, "RPBE": -1.3}, "top": {"HSE06": 0.11, "HISS": 0.09, "LC-ωPBE": 0.11, "r²SCAN": -0.04, "r²SCAN+rVV10": -0.13, "RPBE": 0.26}, "end": {"HSE06": 0.08, "HISS": 0.07, "LC-ωPBE": 0.06, "r²SCAN": -0.08, "r²SCAN+rVV10": -0.17, "RPBE": 0.21}}, "reaction_energy_between_the_separated_parts_eV": {"HSE06": 1.3, "HISS": 1.16, "LC-ωPBE": 1.09, "r²SCAN": 1.43, "r²SCAN+rVV10": 1.4, "RPBE": 1.67}, "agreement_of_the_functionals": {"spread_of_the_barrier": "0.48 eV, or 38% of HSE06's barrier", "all_give_the_reaction_energy_one_sign": true}, "paths": {"HSE06": {"distance_along_it_angstrom": [0.0, 1.02, 2.36, 3.79, 5.11, 6.19, 7.87], "uncorrected_energy_eV": [0.0, 0.01, 0.02, 0.04, 0.13, 1.27, 1.24], "lengths_angstrom": {"Ge99–H193": [4.78, 3.97, 3.79, 3.28, 2.31, 1.52, 1.52], "H193–H194": [0.74, 0.74, 0.74, 0.74, 0.75, 2.1, 2.96]}}, "r²SCAN": {"distance_along_it_angstrom": [0.0, 1.02, 2.24, 3.85, 5.31, 6.3, 7.38], "uncorrected_energy_eV": [0.0, 0.01, 0.08, 0.06, 0.21, 1.33, 1.29], "lengths_angstrom": {"Ge99–H193": [4.74, 3.97, 3.63, 2.91, 2.3, 1.54, 1.53], "H193–H194": [0.74, 0.74, 0.74, 0.74, 0.75, 1.92, 2.95]}}}, "hydrogen's_vibrations_in_r²SCAN": {"moving_atoms_with_all_others_held": ["H193", "H194"], "harmonic_modes_per_cm": {"start": [207, 282, 292, 356, 413, 4423], "top": ["303i", 339, 424, 660, 748, 1977], "end": [205, 240, 351, 638, 727, 2117], "H₂ in the gas": [4437]}, "zero_point_energy_to_add_eV": {"barrier": {"H": -0.113, "D": -0.08}, "top_over_H₂_in_the_gas": {"H": -0.02, "D": -0.01}, "reverse_barrier": {"H": -0.008, "D": -0.006}, "reaction_energy": {"H": -0.105, "D": -0.074}}}, "rates": {"about": "Estimates as (kT/h) exp(−barrier/kT), with any zero-point term above, and with no entropy or tunnelling. They are for atoms that already lie as at that end, so the supply of a reactant isn't in them. A barrier under 0.15 eV has none, nor has a path with no top between its ends, or an end that is held or that lies over a dip. The isotope ratio is from the harmonic partition functions of the modes above. An error of 0.1 eV is a factor of 18 at 125 °C, and of 6 at 400 °C.", "forward at 125 °C": {"log10_per_second": {"HSE06": -1.7, "HISS": -0.1, "LC-ωPBE": 0.7, "r²SCAN": -2.5, "r²SCAN+rVV10": -2.4, "RPBE": -5.4}, "spread_in_decades": 6.1, "rate_over_that_with_D_for_every_moving_H": 4.2}, "forward at 400 °C": {"log10_per_second": {"HSE06": 4.5, "HISS": 5.5, "LC-ωPBE": 5.9, "r²SCAN": 4.0, "r²SCAN+rVV10": 4.1, "RPBE": 2.3}, "spread_in_decades": 3.6, "rate_over_that_with_D_for_every_moving_H": 2.7}}, "electrons_in_HSE06": {"gap of Ge, eV": 0.67, "start": {"iao_charges": {"H193": -0.01, "H194": 0.01, "Ge99": 0.86}, "hirshfeld_spins": {"Ge99": 0.43, "Ge96": 0.17, "O133": 0.08}, "localised orbitals over the valence edge of Ge": [{"eV": 0.83, "spin": "down", "filling": 0.0, "largest_shares": {"Ge99": 0.29, "Ge96": 0.15, "O133": 0.06, "Ge125": 0.05}}]}, "top": {"iao_charges": {"H193": -0.06, "H194": 0.01, "Ge99": 0.97}, "hirshfeld_spins": {"H194": 0.77}}, "end": {"iao_charges": {"H193": -0.06, "H194": 0.01, "Ge99": 0.96}, "hirshfeld_spins": {"H194": 0.79}, "localised orbitals over the valence edge of Ge": [{"eV": -2.46, "spin": "up", "filling": 1.0, "largest_shares": {"H194": 0.43}}]}}, "ends_in_HSE06": {"start": [{"atom": "H193", "bonds_angstrom": {"H194": 0.742}}, {"atom": "H194", "bonds_angstrom": {"H193": 0.742}}, {"atom": "Ge99", "bonds_angstrom": {"O165": 1.778, "O133": 1.779, "Ge96": 2.538}, "bond_angles_degrees": [93.0, 103.3, 115.6]}], "end": [{"atom": "H193", "bonds_angstrom": {"Ge99": 1.524}}, {"atom": "H194", "bonds_angstrom": {}}, {"atom": "Ge99", "bonds_angstrom": {"H193": 1.524, "O133": 1.764, "O165": 1.768, "Ge96": 2.447}, "bond_angles_degrees": [95.8, 105.2, 106.7, 114.2, 116.6, 118.0]}]}, "near_atoms_in_HSE06_angstrom": {"start": {"H194": [0.57, 0.13, 0.41], "H193": [0.71, 0.47, 1.05], "O189": [-0.17, -2.32, 1.12], "O154": [1.86, 1.04, -1.73], "O148": [-1.57, 2.05, 1.52], "O185": [-0.55, 2.22, -1.2], "O166": [1.76, -2.18, -0.84], "Ge4": [-2.24, 0.52, 1.96], "O144": [-2.47, -0.43, 0.54], "O161": [-1.1, -0.35, 2.95], "O137": [3.02, 1.83, 0.78], "Ge109": [3.34, 1.23, -0.82], "O135": [-3.27, -0.91, -2.05], "Ge99": [-0.48, -1.3, -3.23], "O150": [2.32, 0.29, 3.21], "O165": [1.11, -1.9, -3.75], "Ge111": [3.37, 1.45, 2.44], "O133": [-1.48, -2.77, -3.18], "Ge130": [-1.62, -3.94, -1.91], "Ge96": [-1.91, -0.24, -5.04], "Ge126": [1.45, -3.1, -4.98], "O138": [-0.11, -3.78, -5.4]}, "top, those over 0.1 Å from the start": {"H194": [0.0, 0.0, 0.0], "H193": [-0.34, -0.66, -1.96], "O154": [1.71, 1.1, -1.67], "O148": [-1.57, 1.87, 1.34], "O185": [-0.69, 2.39, -1.33], "Ge4": [-2.28, 0.47, 2.05], "O144": [-2.86, -0.77, 0.99], "O137": [2.95, 1.76, 0.8], "Ge109": [3.23, 1.22, -0.83], "O135": [-2.97, -0.75, -1.86], "Ge99": [-0.55, -1.41, -3.28], "O150": [2.37, 0.31, 3.29], "O133": [-1.59, -2.83, -3.19]}, "end, those over 0.1 Å from the start": {"H194": [0.64, 0.23, 0.64], "H193": [-0.43, -0.67, -1.98], "Ge99": [-0.58, -1.39, -3.31], "O133": [-1.6, -2.83, -3.24]}}, "run_times": ["r²SCAN relaxation in our DFT code (192 atoms): 68 s on 16 vCPUs (AMD EPYC).", "r²SCAN single point with a search for lower states in our DFT code, 5 runs (191 to 193 atoms): 164 to 551 s each on 16 vCPUs (AMD EPYC, Intel Xeon).", "sketches of the reaction's routes from a model of springs: 6 s on 2 vCPUs (AMD EPYC).", "searches for saddles and their ends with a learned potential, and not DFT (193 atoms): 21 s on one shared H100.", "r²SCAN single point in our DFT code, 3 runs (193 atoms): 100 to 175 s each on 16 vCPUs (AMD EPYC, Intel Xeon).", "r²SCAN relaxation of a reaction's end in our DFT code, 7 runs (191 to 193 atoms): 248 to 585 s each on 16 vCPUs (AMD EPYC, Intel Xeon).", "r²SCAN elastic band in our DFT code (193 atoms): 1,726 s on 32 vCPUs (AMD EPYC).", "HSE06 relaxation in our DFT code (192 atoms): 273 s on 32 vCPUs (AMD EPYC).", "HSE06 single point with a search for lower states in our DFT code, 5 runs (191 to 193 atoms): 41 to 60 s each on one H200.", "HSE06 relaxation of a reaction's end in our DFT code, 3 runs (191 to 193 atoms): 21 to 24 s each on one H200.", "HSE06 elastic band in our DFT code (193 atoms): 294 s on one H200.", "HISS single point with a search for lower states in our DFT code, 5 runs (191 to 193 atoms): 55 to 71 s each on one H200.", "RPBE single point with a search for lower states in our DFT code, 5 runs (191 to 193 atoms): 175 to 229 s each on 16 vCPUs (AMD EPYC, Intel Xeon).", "r²SCAN+rVV10 single point with a search for lower states in our DFT code, 5 runs (191 to 193 atoms): 201 to 389 s each on 16 vCPUs (AMD EPYC, Intel Xeon).", "LC-ωPBE single point with a search for lower states in our DFT code, 5 runs (191 to 193 atoms): 74 to 122 s each on one H200.", "r²SCAN displacements of hydrogen in our DFT code, 3 runs (193 atoms): 691 to 852 s each on 16 vCPUs (AMD EPYC)."]}